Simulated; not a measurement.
{"formula": "ScNbNi2Sn2", "space_group": "R3m", "property": "large polarons", "method": {"name": "r²SCAN, by Fröhlich's model and Feynman's solution of it, from the band masses, the Born charges and the vibrations at Γ", "program": "dft", "known_error": "In our tests on six simple semiconductors and halides, the electrons' coupling lay within 20% of the value that follows from measurements in five (listed by Devreese, arXiv:cond-mat/0004497) and was half of it in CuCl (whose measured phonon we took from memory), and holes, edges of d or f bands and compounds of Pb, Bi or Po weren't tested."}, "notes": ["Spin–orbit coupling is left out. Where an edge is made of the levels of Sn, other than s levels, it can change that carrier's mass severalfold, and the other values change with the mass.", "Masses are in electron masses, at the polar phonons' energy from each band edge, and α is the Fröhlich coupling. The model leaves out short-range forces, which can trap a carrier whatever its α.", "Here k is in the reciprocal vectors of the cell that is given.", "The remaining notes are on the crystal's structure and ground state.", "In an intermetallic compound, boride, carbide or silicide of a transition metal, the gap in r²SCAN can be too wide as well as too narrow."], "caution": "Some of these results are doubtful; see the notes after them.", "values": {"electron_frohlich_coupling": 0.221, "electron_polaron_binding_meV": 7.3, "electron_polaron_mass_m_e": 0.92, "hole_frohlich_coupling": null, "hole_polaron_binding_meV": null, "hole_polaron_mass_m_e": null, "mean_longitudinal_polar_phonon_meV": 33}, "structure": {"cell": {"a": 4.255, "c": 20.932}, "sites": [["Sc", "3a", 0, 0, 0], ["Nb", "3a", 0, 0, 0.4976], ["Ni", "3a", 0, 0, 0.3787], ["Ni", "3a", 0, 0, 0.8703], ["Sn", "3a", 0, 0, 0.2492], ["Sn", "3a", 0, 0, 0.7491]], "relaxed_in": "r²SCAN", "starting_structure": "a calculated one from the Materials Project"}, "ground_state": {"method": "r²SCAN", "program": "dft", "energy_above_hull_meV_per_atom": 0, "magnetic_order": "none"}, "notes_on_the_results": {"notes": ["ε∞ is 20.89 and ε₀ is 26.7, and 1/ε∞ − 1/ε₀, as a mean over directions, is 0.0104. The longitudinal polar modes that screen most lie between 29 and 35 meV.", "Electrons, at the zone-boundary point k = (0, 0.5, 1): the conductivity mass is 0.88, and α uses ⟨√m⟩² = 1.1. Summed over the polar modes, α is 0.22, and with a mean phonon of 33 meV the length √(ħ/2mω) is 10.2 Å. The polaron is bound by 7.3 meV, and its mass is 0.92. With the band's anisotropy, the coupling is taken to add to the polaron's mass as α = 0.27 would in a round band. By direction and band, the masses run from about 0.62 to 7.7 or more, so one mass stands for them only roughly.", "Holes, at the zone-boundary point k = (0, 0, 1.5): the conductivity mass is 1.2, and α uses ⟨√m⟩² = 1.5, over 2 bands. Summed over the polar modes, α is 0.26, and with a mean phonon of 33 meV the length √(ħ/2mω) is 8.8 Å. The polaron is bound by 8.7 meV, and its mass is 1.3. With the band's anisotropy, the coupling is taken to add to the polaron's mass as α = 0.31 would in a round band. By direction and band, the masses run from about 0.43 to 8.3 or more, so one mass stands for them only roughly. None of these numbers for the holes counts as a value, since in r²SCAN another valley at Γ, or a flat stretch of the band, lies within 0.05 eV of their edge, and the model leaves that out.", "With so narrow a calculated gap, ε∞ and a light band's mass can be far off, and the polarons' values with them."]}, "run_times": {"this_property": ["r²SCAN DFPT Γ-point phonons, permittivity and Born charges with their ground state (6 atoms, 242 k-points, further k-points of its own for the field's response): 30 s on 16 vCPUs (AMD EPYC).", "r²SCAN single point with band energies, 5 runs (6 atoms, 242 k-points): from 7 s (bands at 3 k-points) to 17 s (bands at 98 k-points) on 4 vCPUs (AMD EPYC), summing to 57 s.", "Together these used 12 vCPU-minutes."]}}